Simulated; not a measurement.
{"formula": "GdBi3O4Br4", "space_group": "P4mm", "property": "magnetic ordering temperature, exchange couplings and magnons", "method": {"name": "r²SCAN+rVV10 fit to collinear orders' energies, with a classical Monte Carlo", "program": "The DFT code and UppASD 6.0.2", "known_error": "Our tests had too few crystals with such spins to give its error."}, "notes": ["The couplings are from the energies of collinear orders, with the relaxed crystal held. 10 runs were made, in cells of up to 24 atoms. The k-meshes have 16 to 32 points.", "The Curie–Weiss temperature is much rougher than an ordering temperature, and can have the wrong sign where couplings compete.", "A coupling's neighbours are the number of such pairs that an atom of its first site has, on average.", "With the same couplings, quantum spins S would have mean-field and Curie–Weiss temperatures (S + 1)/S times as large as these classical ones.", "The model leaves out the spins' dipolar energy, which matters where they order at a few kelvin.", "The values leave out spin–orbit coupling.", "The remaining notes are on the crystal's structure and ground state.", "Without spin–orbit coupling, a wide gap in r²SCAN+rVV10 of an oxide of Bi is typically within about 10% of the measured edge of absorption.", "With spin–orbit coupling a gap in r²SCAN+rVV10 is usually too narrow, so it needn't be nearer the real one than the gap without.", "r²SCAN+rVV10 can choose the wrong magnetic order, or give one to a crystal that really has none."], "caution": "Some of these results are doubtful; see the notes after them.", "values": {"neel_temperature_K": 1.7, "mean_field_temperature_K": 4.5, "curie_weiss_temperature_K": -5.7, "model_keeps_the_order": true, "magnon_bandwidth_meV": 0.33, "fastest_magnon_speed_km_per_s": 0.14, "mean_spins_with_what_they_induce_μB": {"Gd": 7.0}, "chief_couplings": [{"pair": "Gd–Gd", "distance_Å": 3.91, "neighbours": 4, "spins": "opposed", "J_meV": -0.33}, {"pair": "Gd–Gd", "distance_Å": 5.53, "neighbours": 4, "spins": "parallel", "J_meV": -0.04}]}, "structure": {"cell": {"a": 3.912, "c": 16.231}, "sites": [["Gd", "1a", 0, 0, 0], ["Bi", "1a", 0, 0, 0.4982], ["Bi", "1b", 0.5, 0.5, 0.1478], ["Bi", "1b", 0.5, 0.5, 0.6519], ["O", "2c", 0.5, 0, 0.0719], ["O", "2c", 0.5, 0, 0.5759], ["Br", "1a", 0, 0, 0.2463], ["Br", "1a", 0, 0, 0.7494], ["Br", "1b", 0.5, 0.5, 0.4044], ["Br", "1b", 0.5, 0.5, 0.9053]], "relaxed_in": "r²SCAN+rVV10", "starting_structure": "a calculated one, made by putting other elements into a structure from the Materials Project or the Crystallography Open Database and relaxing it with the learned potential PET-OMat"}, "ground_state": {"method": "r²SCAN+rVV10", "program": "dft", "energy_above_hull_meV_per_atom": 3, "magnetic_order": "antiferromagnetic"}, "notes_on_the_results": {"notes": ["They are fitted to E = −Σ J e·e over pairs of unit vectors, so a positive J favours parallel spins. There are 3 couplings, out to 16.2 Å, which take in those of longer bonds. Of the couplings, 1 is too small to tell from none, and taken as none. The fit has no separate term for one bond within that reach, at 7.82 Å, so its coupling is either missing or taken in by others. The fit misses the energies by 0.00 meV per spin, where those energies span 1.3 meV per spin.", "All of one atom's couplings add up to: Gd +1.16 meV. In such a sum each counts as positive where it favours this order. In the model, parallel spins lie 1.3 meV per spin above this order, with the structure held.", "In the model this order is stable against every small turn, so no spiral, canting or other order lies lower.", "In one direction its order has next to no stiffness, since its layers or chains are hardly coupled or since couplings cancel, and a lone layer or chain of such spins never quite orders. So the Monte Carlo's figure is only an estimate: the temperature at which the order spreads across the finite sample that was simulated, or across one of its layers. Whether and where the real crystal orders would depend on its anisotropy and on quantum fluctuations, which are left out.", "The magnons are from linear spin-wave theory without anisotropy. The long waves' speed in the slowest direction couldn't be settled.", "The remaining notes are on the crystal's structure and ground state.", "The crystal's relaxation moved far from the starting structure."]}, "run_times": {"this_property": ["r²SCAN+rVV10 single point, 8 runs (24 atoms, spin-polarised): from 22 s (16 k-points) to 42 s (18 k-points) on 4 vCPUs (Intel Xeon), summing to 3.9 min.", "r²SCAN+rVV10 single point, 2 runs (24 atoms, 32 k-points, spin-polarised): 19 to 21 s each on 16 vCPUs (Intel Xeon).", "UppASD, classical Heisenberg Monte Carlo temperature scan with the model's ground state and spin waves (2 spins and 8 couplings per cell, supercells of some thousands of spins): 26 s on 16 vCPUs (AMD EPYC).", "Together these used 33 vCPU-minutes."]}}